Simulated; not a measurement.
{"stack_from_the_bottom_up": "Si-terminated NiSi2(111) | 7 atomic planes of Ta-terminated rock-salt TaN(111) | Si-terminated NiSi2(111)", "subject": "The electrical resistance and the adhesion of a thin crystalline layer between two conductors, as at the floor of a via in a chip's wiring.", "series": ["Conductors on both sides of 7 atomic planes of Ta-terminated rock-salt TaN(111) (what changes is the conductor, and with it the match of the lattices)", "Liners between two crystals of Si-terminated NiSi2(111) (what changes is the liner, which is one sheet, a film of about 1 nm, or a few such films)"], "method": {"structure": "Plane-wave PAW r²SCAN in our DFT code, at 0 K, with a smooth cutoff centred on 510 eV and no spin–orbit coupling. The slab has 100 atoms and 36 Å², with vacuum beyond it and a dipole correction. Its crystals share one plane lattice, at which each bulk was relaxed along the normal. Each lead's outer planes keep that bulk's spacing, and the upper ones move as one block. The rest was relaxed with 24 k-points in the plane and 0.2 eV of Gaussian smearing, without spin.", "search": "The learned potentials PET-MAD-XS and PET-MAD proposed forms, in 360 relaxations and short anneals. Those varied each crystal's translation and twin, and the number of each lead's atoms at its face (by whole formula units), which come from or go to its bulk. 2 of 2 independent searches ended within 0.01 J/m² of PET-MAD's lowest. r²SCAN relaxed 3 forms, and the lowest that kept both leads' crystals whole is given. The faces, their terminations and orientation, and the repeat were chosen, and not searched. The interfaces were kept sharp, so mixing and reaction weren't tried. A separate search, which let N move, follows the structure.", "resistance": "Landauer transmission at zero bias between two semi-infinite perfect crystals, from plane-wave PAW DFT in our DFT code, in r²SCAN, PBEsol and LAK (the meta-GGA of Lebeda, Aschebrock and Kümmel), all on one structure. The junction's potential comes from a slab of 148 atoms, with about 15 Å or more of each crystal, k-points that span 38 Å or more, a Gaussian smearing of 0.1 eV and no search for lower electronic states. Each crystal's potential comes from a bulk run of its own. The plane waves fade out smoothly around 510 eV in r²SCAN, 480 eV in PBEsol and 570 eV in LAK. The conductance per area, G, is averaged over the electrons' energies at 300 K, with the atoms at rest, and is summed over 164 inequivalent k-points in r²SCAN, on a fixed mesh of 18×18. With G₁ and G₂ the perfect crystals' ballistic conductances, the specific resistance is 1/G − (1/G₁ + 1/G₂)/2, a formula that takes the arriving electrons' directions to be randomised. 1 fΩ m² is 10⁻¹⁵ Ω m².", "adhesion": "The work of adhesion parts two materials. A bare lead is left with a perfect, pure face, for which any atoms come from or go to its bulk, and a film stays on its other side. The stack has the same layers from both ends, so only its upper side was parted. Each half keeps the stack's plane lattice, and was shaken and relaxed by r²SCAN, with no search for reconstructions. The energies are single points with 48 k-points and 0.15 eV of smearing, extrapolated to none, each with a search for lower electronic states, which tries other magnetic orders in r²SCAN only. PBEsol and RPBE use r²SCAN's structures, scaled evenly to their own mean volume of the two leads."}, "checks_and_errors": {"resistance": "This method missed its lab check. On sharp joins of 27 pairs of elemental metals, the main method differed from the resistances measured in cold, mostly sputtered multilayers by a factor of 1.8 on average, with 16 too high, and several off by over threefold. A magnet counted by a quarter of the sum of its two spins' resistances. Without the 4 pairs that mix most in those samples the mean factor was 1.6. Where two pairs' measurements differ by over 75%, it ordered them rightly 83% of the time. Through a layer of h-BN it was many orders of magnitude under the one measurement, whose transferred sheet may not have been in clean contact. We found no usable measurement for a conducting liner, a residue or a compound's join. As a second code, SIESTA with TBtrans repeated 88 of our smaller junctions in PBEsol, on the same structures and by the same formula. Of those, 53 had a liner or residue, and 81 were drawn at random. It gave no result on 2 more. It hadn't finished 2 more. Our DFT code's whole resistance differed from SIESTA's by a median 1.9%, and by at most 17%.", "adhesion": "Works of adhesion missed our lab check, on 12 similar pairs, nearly all with Cu. Clean cells at 0 K differed from the measurements, most of which were made hot, by 99% of their size on average (10 too high).", "our_tests_of_these_stacks": "In 12 stacks, longer leads with refined k-points moved the resistance by under 4%, but by 9% through graphene. In eight, denser k-points moved the work by under 1%. Relaxing 4 Å more of each lead moved the work by up to 3%, and the resistance by up to 4% in six joins and by 5, 9 and 21% through three crystalline films. In 11 such stacks drawn at random, a search of twice the effort from another seed found a form over 0.01 J/m² lower once, by 0.08 J/m². The match matters more: Mo(001) | TiN(001) | Mo(001) had about three times the resistance and twice the adhesion with Mo[100] along TiN[110], atom for atom, as with their cube axes aligned, at 8:9 cells. ", "limits": "The film has no vacancies or grain boundaries, and its atoms are at rest, so it lacks a real film's own resistivity, and its resistance needn't rise with its thickness. A real liner is often amorphous, off its formula or oxidised. A small repeat has no widely spaced misfit dislocations, and fixes the crystals' orientation and strain. The given work keeps TaN's Ta face ideal, both in the stack and bare, though the bare face is only a local minimum. "}, "layers_in_r²SCAN": {"lower NiSi2": {"crystal": "fluorite", "surface_cells": 3, "principal_strains_in_the_plane_percent": [-2.9, -2.9], "strain_along_the_normal_percent": 2.4}, "TaN": {"crystal": "rock salt", "surface_cells": 4, "principal_strains_in_the_plane_percent": [3.0, 3.0], "height_from_its_lowest_atom_to_its_highest_A": 7.58, "mean_and_largest_distance_of_an_atom_from_its_crystal's_site_A": [0.19, 0.36], "least_angle_between_its_closest_rows_of_metal_or_Si_atoms_and_those_of_the_crystal_below_deg": 30}, "upper NiSi2": {"crystal": "fluorite", "surface_cells": 3, "principal_strains_in_the_plane_percent": [-2.9, -2.9], "strain_along_the_normal_percent": 2.4, "least_angle_between_its_closest_rows_of_metal_or_Si_atoms_and_those_of_the_crystal_below_deg": 30, "orientation": "the lower lead's"}, "atoms_added_to_the_lower_and_the_upper_lead's_perfect_face": [0, 0]}, "resistance": {"by_method": {"r²SCAN": {"specific_resistance_fOhm_m2": 5.1, "conductance_per_fOhm_m2": 0.1515, "perfect_crystal's_ballistic_conductance_per_fOhm_m2": 0.667, "percent_of_channels_reflected": 77.3, "change_in_the_resistance_on_every_other_k_point_percent": 5.6}, "PBEsol": {"specific_resistance_fOhm_m2": 4.19, "conductance_per_fOhm_m2": 0.1804, "perfect_crystal's_ballistic_conductance_per_fOhm_m2": 0.739, "percent_of_channels_reflected": 75.6, "change_in_the_resistance_on_every_other_k_point_percent": -1.5}, "LAK": {"specific_resistance_fOhm_m2": 5.44, "conductance_per_fOhm_m2": 0.1415, "perfect_crystal's_ballistic_conductance_per_fOhm_m2": 0.614, "percent_of_channels_reflected": 77.0, "change_in_the_resistance_on_every_other_k_point_percent": 5.6}}, "range_across_methods_as_percent_of_their_mean": 25.4, "what_it_adds_to_a_via_of_10_by_10_nm_in_r²SCAN_ohm": 51.0}, "adhesion": {"TaN | upper NiSi2": {"work_of_adhesion_J_m2": {"r²SCAN": 3.42, "PBEsol": 3.6, "RPBE": 2.88}, "work_functions_of_the_parted_faces_in_r²SCAN_eV": {"lower half": 4.93, "upper half": 4.45}}}, "other_low_forms": [{"upper_lead's_orientation": "turned by 180° about the normal from the given form's", "r²SCAN_energy_over_the_given_form_J_m2": 0.007, "r²SCAN_specific_resistance_fOhm_m2": 5.57}], "with_copper_for_comparison": {"Cu(111) | 7 atomic planes of Ta-terminated rock-salt TaN(111) | Cu(111)": {"specific_resistance_fOhm_m2": {"r²SCAN": 2.15, "PBEsol": 2.08, "LAK": 2.22}, "least_work_of_adhesion_J_m2": {"r²SCAN": 4.02, "PBEsol": 4.27, "RPBE": 3.26}, "notes": ["These values are for the TaN's ideal Ta face. The lowest form that we found with N moved out from beneath such a face (2 N at the lower face and 2 N at the upper face, where each plane has 9 sites) is 0.63 J/m² lower in r²SCAN (8% of the two interfaces' summed works). Its resistance in fΩ m² is 3.26 in r²SCAN, 3.02 in PBEsol and 3.39 in LAK. Parting that form where it has such N takes 3.08 and 3.06 J/m² in r²SCAN, counted to bare TaN that keeps the moved N, and not to the ideal bare face, which mostly lies higher. That form also has the other twin and another number of atoms at a conductor's face."]}}, "bonds_and_charges_in_r²SCAN": {"lower NiSi2 | TaN": {"spacing_of_the_two_first_layers_A": 2.11, "their_ranges_of_heights_A": [0.23, 0.35], "pairs_of_the_two_materials": {"Si-N": {"shortest_A": 3.33}, "Si-Ta": {"shortest_A": 2.48, "within_3.07_A": {"per_nm2": 19.7, "mean_A": 2.68}}, "Ni-Ta": {"shortest_A": 2.94, "within_3.3_A": {"per_nm2": 8.4, "mean_A": 3.04}}}, "atoms_at_the_interface": {"lower NiSi2": {"Si": {"atoms": 3, "mean_bader_charge_e": -0.05}}, "TaN": {"Ta": {"atoms": 4, "mean_bader_charge_e": 1.24}}}}, "TaN | upper NiSi2": {"spacing_of_the_two_first_layers_A": 2.11, "their_ranges_of_heights_A": [0.35, 0.23], "pairs_of_the_two_materials": {"N-Si": {"shortest_A": 3.33}, "Ta-Si": {"shortest_A": 2.48, "within_3.07_A": {"per_nm2": 19.7, "mean_A": 2.68}}, "Ta-Ni": {"shortest_A": 2.94, "within_3.3_A": {"per_nm2": 8.4, "mean_A": 3.04}}}, "atoms_at_the_interface": {"TaN": {"Ta": {"atoms": 4, "mean_bader_charge_e": 1.24}}, "upper NiSi2": {"Si": {"atoms": 3, "mean_bader_charge_e": -0.05}}}}, "the leads' deeper relaxed planes": {"lower NiSi2": {"Si": {"atoms": 9, "mean_bader_charge_e": 0.59}, "Ni": {"atoms": 3, "mean_bader_charge_e": -1.16}}, "upper NiSi2": {"Si": {"atoms": 9, "mean_bader_charge_e": 0.59}, "Ni": {"atoms": 3, "mean_bader_charge_e": -1.16}}}, "net_bader_charge_e_per_nm2": {"lower NiSi2": -3.9, "TaN": 7.9, "upper NiSi2": -3.9}}, "notes": ["These values are for the TaN's ideal Ta face. The lowest form that we found with N moved out from beneath such a face (1 N at the lower face and 1 N at the upper face, where each plane has 4 sites) is 0.11 J/m² lower in r²SCAN (1.6% of the two interfaces' summed works). Single points by PBEsol put it 0.12 higher. Its resistance in fΩ m² is 5 in r²SCAN, 4.93 in PBEsol and 5.44 in LAK. Parting that form where it has such N takes 2.29 J/m² in r²SCAN, counted to bare TaN that keeps the moved N, and not to the ideal bare face, which mostly lies higher."], "structure": {"about": "The relaxed slab. Its first 18 atoms and its next 18 are perfect crystal, which the lower and the upper lead continue.", "cell_A": [[6.4072, 0.0, 0.0], [-3.2036, 5.5488, 0.0], [0.0, 0.0, 48.0]], "atoms_A": [["Si", -1.068, 1.85, 11.358], ["Si", 2.136, 0.0, 11.358], ["Si", 2.136, 3.699, 11.358], ["Ni", 4.271, 0.0, 10.521], ["Ni", -2.136, 3.699, 10.521], ["Ni", 1.068, 1.85, 10.521], ["Si", 0.0, 0.0, 9.683], ["Si", 0.0, 3.699, 9.683], ["Si", 3.204, 1.85, 9.683], ["Si", -2.136, 3.699, 8.176], ["Si", 1.068, 1.85, 8.176], ["Si", 4.271, 0.0, 8.176], ["Ni", 3.204, 1.85, 7.338], ["Ni", 0.0, 0.0, 7.338], ["Ni", 0.0, 3.699, 7.338], ["Si", -1.068, 1.85, 6.5], ["Si", 2.136, 0.0, 6.5], ["Si", 2.136, 3.699, 6.5], ["Si", -0.198, 2.13, 35.536], ["Si", 3.006, 0.281, 35.536], ["Si", 3.006, 3.98, 35.536], ["Ni", 4.074, 2.13, 36.374], ["Ni", 0.87, 0.281, 36.374], ["Ni", 0.87, 3.98, 36.374], ["Si", -1.266, 3.98, 37.212], ["Si", 1.938, 2.13, 37.212], ["Si", 5.142, 0.281, 37.212], ["Si", 0.87, 0.281, 38.719], ["Si", 0.87, 3.98, 38.719], ["Si", 4.074, 2.13, 38.719], ["Ni", 5.142, 0.281, 39.557], ["Ni", -1.266, 3.98, 39.557], ["Ni", 1.938, 2.13, 39.557], ["Si", -0.198, 2.13, 40.395], ["Si", 3.006, 0.281, 40.395], ["Si", 3.006, 3.98, 40.395], ["Si", 4.251, 3.625, 17.548], ["Si", 1.042, 1.903, 17.782], ["Si", 4.261, 0.067, 17.734], ["Ni", 3.141, 1.789, 16.774], ["Ni", -0.024, 0.049, 16.874], ["Ni", 0.056, 3.712, 16.81], ["Si", -1.078, 1.864, 16.067], ["Si", -1.1, 5.514, 16.04], ["Si", 2.161, 3.709, 16.05], ["Si", -0.001, 0.013, 14.56], ["Si", 0.016, 3.71, 14.539], ["Si", 3.183, 1.834, 14.52], ["Ni", 2.149, 3.711, 13.676], ["Ni", -1.069, 1.859, 13.697], ["Ni", -1.081, 5.537, 13.661], ["Si", -2.136, 3.695, 12.853], ["Si", 1.067, 1.856, 12.873], ["Si", 4.27, 0.006, 12.87], ["Ta", -2.127, 3.935, 20.01], ["Ta", 0.953, 3.888, 19.707], ["Ta", 2.824, 1.281, 19.656], ["Ta", -0.503, 1.018, 19.819], ["N", 1.286, 0.285, 20.915], ["N", 4.128, 0.135, 21.061], ["N", 2.495, 2.942, 21.029], ["N", -0.421, 2.889, 20.946], ["Ta", -0.6, 4.69, 22.333], ["Ta", 2.657, 4.863, 22.059], ["Ta", 4.248, 2.124, 22.093], ["Ta", 0.989, 1.853, 22.317], ["N", 2.754, 1.107, 23.411], ["N", 5.594, 1.025, 23.483], ["N", 3.983, 3.817, 23.521], ["N", 1.161, 3.864, 23.374], ["Ta", 4.1, 0.009, 24.801], ["Ta", 0.952, 0.278, 24.577], ["Ta", -0.663, 2.991, 24.561], ["Ta", 2.487, 2.818, 24.836], ["N", 4.219, 1.997, 25.833], ["N", 0.654, 1.847, 25.979], ["N", -0.841, 4.791, 25.949], ["N", 2.649, 4.739, 25.865], ["Ta", 5.523, 0.851, 27.238], ["Ta", 2.443, 1.113, 27.076], ["Ta", 0.866, 3.745, 26.884], ["Ta", 4.192, 3.793, 27.188], ["Si", 0.896, 0.228, 29.112], ["Si", 0.889, 4.056, 29.347], ["Si", 4.084, 2.065, 29.16], ["Ni", 5.204, 0.342, 30.12], ["Ni", -1.322, 3.969, 30.085], ["Ni", 1.962, 2.083, 30.02], ["Si", -0.166, 2.166, 30.854], ["Si", 3.016, 0.268, 30.828], ["Si", 2.98, 3.971, 30.845], ["Si", -1.282, 3.97, 32.356], ["Si", 1.938, 2.118, 32.334], ["Si", 5.162, 0.297, 32.375], ["Ni", 2.992, 3.969, 33.219], ["Ni", -0.185, 2.143, 33.233], ["Ni", 3.007, 0.272, 33.198], ["Si", 0.871, 0.275, 34.022], ["Si", 0.87, 3.985, 34.042], ["Si", 4.075, 2.125, 34.025]]}, "forms_with_N_moved_into_an_interface": {"method": "A separate search moved N from the plane just beneath either Ta face into the interface, and left vacancies. An N counts as moved if it ends beyond the outer Ta plane's mean height. In 315 relaxations, the learned potentials PET-MAD-XS and PET-MAD varied how many moved, their places and the crystals' translation. r²SCAN relaxed their lowest form for 3 counts of moved N. The share between the two faces is the potentials' choice, and an energy covers both. N wasn't taken from deeper planes or dissolved in a neighbour, so a lower form may well exist, and no barrier was calculated. The single points, transmissions and partings are made as for the given form, and the last two only where this one is lower.", "r²SCAN_energy_over_the_lowest_ideal_form_on_the_relaxations'_k_points_J_m2": {"0 N at the lower face and 1 at the upper": -0.03, "1 N at the lower face and 1 at the upper": -0.09, "2 N at the lower face and 1 at the upper": 0.2}, "the_lowest": {"form": "At lower NiSi2 | TaN, 1 N, for a plane's 4, lies 0.9 Å beyond the mean height of the TaN's outer Ta plane, and 1.7 Å from the nearest atom (Si) of the other material. At TaN | upper NiSi2, 1 N, for a plane's 4, lies 0.9 Å beyond the mean height of the TaN's outer Ta plane, and 1.7 Å from the nearest atom (Si) of the other material.", "single_point_energy_over_the_given_form_J_m2": {"r²SCAN": -0.11, "PBEsol": 0.12, "RPBE": -0.11}, "specific_resistance_fOhm_m2": {"r²SCAN": 5.0, "PBEsol": 4.93, "LAK": 5.44}, "work_of_adhesion_with_the_moved_N_left_on_the_TaN_J_m2": {"lower NiSi2 | TaN": {"r²SCAN": 2.29, "PBEsol": 2.49, "RPBE": 1.82}, "TaN | upper NiSi2": {"r²SCAN": 2.29, "PBEsol": 2.49, "RPBE": 1.82}}, "notes": ["Its work is counted to a bare face that keeps that N, whereas the given form's is counted to the ideal one. So it can be the smaller though this stack is lower, and a cut that takes the N from the TaN wasn't tried.", "The TaN's distortion and the other material's face can change too, so the changes in energy and resistance needn't be the moved N's alone."], "structure": {"about": "The relaxed slab. Its first 18 atoms and its next 18 are perfect crystal, which the lower and the upper lead continue.", "cell_A": [[6.4072, 0.0, 0.0], [-3.2036, 5.5488, 0.0], [0.0, 0.0, 48.0]], "atoms_A": [["Si", -1.068, 1.85, 11.358], ["Si", 2.136, 0.0, 11.358], ["Si", 2.136, 3.699, 11.358], ["Ni", 4.271, 0.0, 10.521], ["Ni", -2.136, 3.699, 10.521], ["Ni", 1.068, 1.85, 10.521], ["Si", 0.0, 0.0, 9.683], ["Si", 0.0, 3.699, 9.683], ["Si", 3.204, 1.85, 9.683], ["Si", -2.136, 3.699, 8.176], ["Si", 1.068, 1.85, 8.176], ["Si", 4.271, 0.0, 8.176], ["Ni", 3.204, 1.85, 7.338], ["Ni", 0.0, 0.0, 7.338], ["Ni", 0.0, 3.699, 7.338], ["Si", -1.068, 1.85, 6.5], ["Si", 2.136, 0.0, 6.5], ["Si", 2.136, 3.699, 6.5], ["Si", 1.534, 4.678, 35.957], ["Si", 4.738, 2.828, 35.957], ["Si", 1.534, 0.979, 35.957], ["Ni", -0.601, 4.678, 36.795], ["Ni", 2.602, 2.828, 36.795], ["Ni", 5.806, 0.979, 36.795], ["Si", 3.67, 0.979, 37.633], ["Si", 3.67, 4.678, 37.633], ["Si", 0.466, 2.828, 37.633], ["Si", 2.602, 2.828, 39.14], ["Si", 5.806, 0.979, 39.14], ["Si", -0.601, 4.678, 39.14], ["Ni", 0.466, 2.828, 39.978], ["Ni", 3.67, 0.979, 39.978], ["Ni", 3.67, 4.678, 39.978], ["Si", 1.534, 4.678, 40.816], ["Si", 4.738, 2.828, 40.816], ["Si", 1.534, 0.979, 40.816], ["Si", -2.14, 3.703, 17.436], ["Si", 1.076, 1.854, 17.724], ["Si", 4.263, 0.012, 17.93], ["Ni", 3.242, 1.818, 16.794], ["Ni", 3.15, 5.54, 16.798], ["Ni", 0.009, 3.756, 16.806], ["Si", -1.033, 1.855, 16.074], ["Si", 2.117, 0.034, 16.078], ["Si", 2.116, 3.674, 16.078], ["Si", 6.396, -0.001, 14.534], ["Si", 0.003, 3.715, 14.537], ["Si", 3.218, 1.845, 14.532], ["Ni", 2.14, 3.692, 13.673], ["Ni", -1.059, 1.86, 13.67], ["Ni", 2.126, 0.004, 13.674], ["Si", -2.136, 3.701, 12.872], ["Si", 1.069, 1.851, 12.863], ["Si", 4.272, 0.002, 12.879], ["Ta", 1.029, 1.865, 20.233], ["Ta", 4.172, 1.851, 19.978], ["Ta", 2.669, 4.725, 19.98], ["Ta", -0.525, 4.583, 19.984], ["N", 1.08, 3.773, 21.2], ["N", 4.236, 3.719, 19.144], ["N", 5.756, 0.939, 21.221], ["N", 2.665, 0.893, 21.2], ["Ta", 2.798, 2.885, 22.338], ["Ta", -0.697, 2.886, 22.326], ["Ta", -2.157, 5.407, 22.332], ["Ta", 0.985, 5.542, 22.373], ["N", 2.602, 4.696, 23.657], ["N", -0.54, 4.663, 23.704], ["N", 1.007, 1.853, 23.611], ["N", 4.272, 1.819, 23.658], ["Ta", 4.076, 3.63, 24.977], ["Ta", 1.164, 3.629, 24.989], ["Ta", 2.624, 1.108, 24.982], ["Ta", -0.518, 0.973, 24.942], ["N", 1.006, 0.074, 26.115], ["N", 4.322, 0.028, 26.094], ["N", 2.638, 2.797, 28.171], ["N", -0.613, 2.742, 26.115], ["Ta", -0.562, 4.651, 27.082], ["Ta", 2.702, 4.666, 27.337], ["Ta", 4.205, 1.791, 27.336], ["Ta", 0.994, 1.932, 27.33], ["Si", 2.608, 2.822, 29.879], ["Si", 5.814, 0.962, 29.385], ["Si", -0.608, 4.674, 29.591], ["Ni", 0.458, 2.77, 30.508], ["Ni", 3.725, 0.985, 30.519], ["Ni", 3.632, 4.707, 30.52], ["Si", 1.5, 4.67, 31.241], ["Si", -1.648, 2.851, 31.237], ["Si", 1.554, 0.942, 31.236], ["Si", 3.682, 0.979, 32.782], ["Si", 3.657, 4.681, 32.782], ["Si", 0.463, 2.811, 32.777], ["Ni", 1.544, 0.974, 33.641], ["Ni", 1.526, 4.666, 33.645], ["Ni", 4.735, 2.835, 33.642], ["Si", 2.602, 2.825, 34.443], ["Si", 5.806, 0.976, 34.437], ["Si", -0.602, 4.675, 34.453]]}}}, "run_times": ["r²SCAN relaxation of a bulk crystal, in our DFT code (3 atoms): 10 s on 16 vCPUs (AMD EPYC).", "r²SCAN relaxation of a bulk crystal, in our DFT code (2 atoms): 6 s on 8 vCPUs (AMD EPYC).", "r²SCAN relaxation of the bulk crystals on their common plane lattice, in our DFT code (3 atoms): 93 s on 16 vCPUs (Intel Xeon).", "search for the stack's forms with the learned potentials PET-MAD-XS and PET-MAD, 2 runs (100 atoms): 398 to 549 s each on 16 vCPUs (Intel Xeon).", "r²SCAN relaxation of the stack, in our DFT code, 3 runs (100 atoms): 1,255 to 3,031 s each on 16 vCPUs (AMD EPYC, Intel Xeon).", "r²SCAN single point, in our DFT code, in which at least one calculation stopped for want of memory, 3 runs: 583 to 1,581 s each on 16 vCPUs (AMD EPYC, Intel Xeon).", "r²SCAN single point, in our DFT code, 3 runs (100 atoms): 77 to 92 s each on one H100.", "r²SCAN relaxation of one of the parted halves, in our DFT code, 4 runs (36 to 64 atoms): 33 to 581 s each on 16 vCPUs (AMD EPYC, Intel Xeon).", "r²SCAN single point, in our DFT code, 6 runs (36 to 64 atoms): 330 to 2,952 s each on 16 vCPUs (AMD EPYC, Intel Xeon).", "PBEsol relaxation of a bulk crystal, in our DFT code (3 atoms): 7 s on 16 vCPUs (AMD EPYC).", "PBEsol single point, in our DFT code, 6 runs (36 to 64 atoms): 118 to 1,336 s each on 16 vCPUs (AMD EPYC, AMD EPYC 9755, Intel Xeon, Intel Xeon Platinum 8488C).", "RPBE relaxation of a bulk crystal, in our DFT code (3 atoms): 9 s on 16 vCPUs (AMD EPYC).", "RPBE single point, in our DFT code, 6 runs (36 to 64 atoms): 145 to 1,020 s each on 16 vCPUs (AMD EPYC, Intel Xeon).", "PBEsol single point, in our DFT code, in which at least one calculation stopped for want of memory, 2 runs: 207 to 605 s each on 16 vCPUs (AMD EPYC, Intel Xeon).", "PBEsol single point, in our DFT code, 2 runs (100 atoms): 39 to 49 s each on one H100.", "RPBE single point, in our DFT code, in which at least one calculation stopped for want of memory, 2 runs: 211 to 553 s each on 16 vCPUs (AMD EPYC, Intel Xeon).", "RPBE single point, in our DFT code, 2 runs (100 atoms): 39 to 47 s each on one H100.", "r²SCAN transmission in our DFT code, 4 runs (148 atoms): 52 to 197 s each on one H100.", "PBEsol transmission in our DFT code, 3 runs (148 atoms): 50 to 181 s each on one H100.", "LAK transmission in our DFT code, 2 runs (148 atoms): 60 to 66 s each on one H100.", "search for forms with N moved into an interface with the learned potentials PET-MAD-XS and PET-MAD (100 atoms): 421 s on 16 vCPUs (Intel Xeon).", "r²SCAN relaxation of the stack, in our DFT code, 3 runs (100 atoms): 36 to 107 s each on one H100.", "r²SCAN relaxation of one of the parted halves, in our DFT code, 2 runs (64 atoms): 19 to 21 s each on one H100."]}